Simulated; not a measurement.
{"formula": "Cs3Ce2AcS6", "space_group": "C2/m", "property": "refractive index and optical absorption", "method": {"name": "r²SCAN+rVV10 by independent particles, moved to HSE06's gap, without excitons, local fields, phonons or spin–orbit coupling", "program": "dft", "known_error": "We have no test on magnets, and in our tests on 54 other crystals with direct gaps over 1.2 eV, it missed the refractive index measured below the gap by 3% on average."}, "notes": ["Spin–orbit coupling, which is left out, splits a partly filled f shell, and may change the gap and this spectrum markedly.", "The onsets share the error of HSE06's gap. We have no test on such magnets, and in our tests on 44 magnetic insulators of 3d metals HSE06 missed the measured gap by 0.7 eV on average.", "Coordinates of k are in the reciprocal axes of the conventional cell.", "The remaining notes are on the crystal's structure and ground state.", "r²SCAN leaves the 4f electron of trivalent Ce at the Fermi level, which can make an insulator a metal. A partly filled 4f shell has several states in r²SCAN, and a calculation can end in one that is up to 0.1 eV per atom above the lowest.", "r²SCAN+rVV10 can choose the wrong magnetic order, or give one to a crystal that really has none."], "caution": "Some of these results are doubtful; see the notes after them.", "values": {"refractive_index_at_long_wavelengths": 1.98, "electronic_permittivity": 3.93, "refractive_index_at_589_nm": 2.03, "refractive_index_at_589_nm_by_polarisation": {"perpendicular to the ab plane": 1.98, "along a": 2.05, "along b": 2.06}, "birefringence_at_long_wavelengths": 0.061, "birefringence_at_589_nm": 0.07, "abbe_number": 26, "onset_of_direct_absorption_at_1_per_μm_eV": 3.21, "onset_above_band_gap_eV": 0.19, "onset_of_direct_absorption_at_10_per_μm_eV": 5.27, "direct_absorption_at_589_nm_per_μm": 0, "efficiency_of_an_ideal_solar_cell_0.5_μm_thick_by_direct_absorption_percent": 2.5}, "structure": {"cell": {"a": 7.487, "b": 12.966, "c": 8.418, "beta": 107.25}, "sites": [["Cs", "2a", 0, 0, 0], ["Cs", "4g", 0, 0.3347, 0], ["Ce", "4h", 0, 0.1668, 0.5], ["Ac", "2d", 0, 0.5, 0.5], ["S", "4i", 0.2194, 0, 0.6894], ["S", "8j", 0.2353, 0.3281, 0.6901]], "relaxed_in": "r²SCAN+rVV10", "starting_structure": "a calculated one from the Alexandria database"}, "ground_state": {"method": "r²SCAN+rVV10", "program": "dft", "energy_above_hull_meV_per_atom": 5, "magnetic_order": "antiferromagnetic", "kind_of_order_is_decided_in_this_method": false}, "notes_on_the_results": {"notes": ["Every transition is moved up by 2.19 eV, which makes the least direct gap 3.01 eV, as in HSE06. That is also its band gap.", "The transition across r²SCAN+rVV10's least direct gap, at the zone-boundary point k = (0, 1, 0), is weak: its Kane energy 2|p|²/m is 0.01 eV, as a mean over polarisations. The first transition at that point whose mean Kane energy is 1 eV or more lies 2.16 eV higher.", "Some polarisation reaches 1 per μm at 3.19 eV, but from 3.36 to 3.52 eV none does, and only at 3.81 eV do they all. The first polarisation lies along a and the last perpendicular to the ab plane, 87° apart. In between, the strongest absorption falls back to 0.67 per μm, at 3.39 eV.", "Up to 10 eV, the mean ε₂, smoothed by 0.1 eV, has peaks of 0.17 at 3.3 eV, 4.2 at 6.5 eV and 7.1 at 9.3 eV.", "Sunlight (AM1.5G) offers 1.8 mA/cm² above the band gap of 3.01 eV, of which a film 500 nm thick on a mirror, with no reflection at its front, absorbs 1.0. With only the radiative loss of a perfect absorber with that gap, a film's efficiency would be 2.5%. That is as uncertain as the absorption near the edge.", "The shift exceeds the gap that it corrects, so the strength of the absorption near the edge is uncertain. Where that absorption is strong, the index is uncertain too, even at long wavelengths. In a magnet one shift for all transitions is crude, and those within an ion's own shell, which colour many such crystals, are missing. r²SCAN+rVV10 misplaces the f levels of Ce, so the transitions from or to them are unreliable.", "A weaker band lies below the main absorption, and the onset at 1 per μm may be either's.", "The remaining notes are on the crystal's structure and ground state.", "The magnetic order is undecided, since the lowest states are too close to rank with confidence.", "The gap depends on the order: in r²SCAN+rVV10 and on the same k-points, another state, with a net moment of 2.0 μB per formula unit, has a gap that is 0.09 eV narrower.", "Beside the open 4f shell of trivalent Ce, the gap in r²SCAN+rVV10 usually opens at the 4f levels, and one of this size was typically a third of HSE06's in our tests."]}, "run_times": {"this_property": ["HSE06 single point with band energies (12 atoms, 3×3×3 k-mesh, bands at 5 k-points, spin-polarised): 5.7 min on 32 vCPUs (Intel Xeon).", "r²SCAN+rVV10 single point with independent-particle optics, 2 runs (12 atoms, 100 k-points, spin-polarised): 89 s (1 k-point for the optics, 56 empty bands) and 25 min (104 empty bands, k·p interpolation between the k-points) on 16 vCPUs.", "Together these used 10 vCPU-hours."]}}